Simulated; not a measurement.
{"step": "NHNH* → NHN* + H*", "face": "ε-TaN(10-11)", "about": "Part of a network of reactions for the thermal atomic layer deposition of TaN on itself. The slab was cut from the crystal at rev-vdW-DF2's lattice (a = 5.210, c = 2.913 Å), and is 9.2 Å thick, with its lowest 58% of atoms held and N outermost. In rev-vdW-DF2 it had the lowest surface energy of 12 endings with the film's own formula, of 4 low-index faces that aren't polar, each in its smallest cell. In rev-vdW-DF2's tests of this slab with Cl, CO and an adatom, a finer k-mesh than the energies' moved an energy of adsorption by up to 0.02 eV (0.7%), a wider cell (where the site was the same) by 0.006 eV (0.3%), and more held layers by 0.03 eV (1.1%), where the percentages are of those energies' mean size. Vibrations are taken on a rigid slab, so by the reduced mass the stretch of a bond to one of its N, other than H's, can be a quarter or more too low. The film is taken to be this form of the crystal, though it may grow in another, or be amorphous.", "method": "Plane-wave PAW DFT in our DFT code. rev-vdW-DF2 made the structures and vibrations, from starts that learned potentials proposed, and r²SCAN+rVV10, optB88-vdW and RPBE are single points on those structures. optB88-vdW is close kin to rev-vdW-DF2, so their agreement shows little, and RPBE has no dispersion, so it binds large fragments too weakly. A star marks what is adsorbed. Each fragment is alone in its cell on a clean face, where a film that grows is crowded and rough. Energies are electronic, with no zero-point energy unless they say so. The slab is Ta48N48, with its lowest 56 atoms held, in a cell of 1.12 nm² by 25 Å, with a dipole correction. Its k-mesh is 2×2 shifted for structures and 3×3 shifted for energies, which are extrapolated from a Gaussian smearing of 0.2 eV. Each energy had a search for lower electronic states. rev-vdW-DF2's also tested for a magnet, and the other methods have spin only where it found one. Wavenumbers are with the slab held still, so by the reduced mass the stretch of a bond to one of its atoms is too low, by up to about half where that atom is much the lighter. Reactants and products are each at their lowest found, and apart, from runs that aren't among those timed here. Free molecules and solids were relaxed in rev-vdW-DF2 too, in cells and meshes of their own, and each method has one cutoff for them and the slab. Atoms count as bonded within 1.22 times the sum of their covalent radii plus 0.1 Å, and hollows of different stacking aren't told apart.", "search": "The learned potential PET-MAD began 18 scans and 40 guesses with the bonds half made, and refined the lowest, which it also tried at 24 other places. Another learned potential climbed from 32 copies of the lowest tops. DFT tried 1 of the lowest paths, and a lower one may exist. Moves between sites and conformers are taken to be faster than the step. One calculator jumped between all these structures, which is the likely cause of any warning on its trajectory's energy.", "known_errors": ["Against 15 barriers of small molecules on Ru, Rh, Ir and NiAl, derived from measurements (three are those of functionals that match molecular beams, one of them RPBE), the mean absolute error was 0.41 eV (46% of the mean size) in rev-vdW-DF2, 0.50 (55%) in r²SCAN+rVV10, 0.35 (39%) in optB88-vdW and 0.16 (18%) in RPBE. On average rev-vdW-DF2 put the 7 from the gas 0.56 eV (77%) too low, the 5 splittings on the surface 0.29 eV (31%) too low and the 3 recombinations 0.28 eV (22%) too high. In rev-vdW-DF2, 29 differences between them of over 0.2 eV (0.87 on average) were 58% off, and 86% had the right sign. So rev-vdW-DF2 missed our pass mark (0.2 eV and 25%, with differences under 50% off and 85% right in sign). RPBE met it. Trends between faces are barely tested. No measured case had a halogen, a precursor or a large ligand, or was on Mo or a silicide.", "A random 162 steps were searched again on PET-MAD alone, about three times as hard and from another seed. In rev-vdW-DF2 its top was over 0.1 eV lower (about 14% of a typical barrier) in 24, and that much higher in 11. Only 10 of the lower ones were converged saddles that lead to the products, and those were at most 0.5 eV lower.", "As a test of the program alone, VASP made r²SCAN+rVV10 single points on the same structures for 1099 steps of smaller fragments without spin. Its barriers differed from our DFT code's by a mean 0.004 eV (0.6% of their mean size), and by at most 0.03."], "outcome": "The top is a saddle that was converged on DFT's forces, with a negative curvature along its mode. DFT relaxations from its two sides gave the structures before and after it. Those could stop at 0.05 eV/Å, so either may be a shelf and no true minimum.", "top_above_the_reactants_eV": {"rev-vdW-DF2": 1.27, "r²SCAN+rVV10": 1.36, "optB88-vdW": 1.31, "RPBE": 1.24, "range": "0.12 eV, 9% of their mean size (0.09 eV without RPBE)"}, "top_above_the_free_molecule_eV": {"rev-vdW-DF2": -3.28, "r²SCAN+rVV10": -3.57, "optB88-vdW": -3.24, "RPBE": -2.35, "range": "1.22 eV, 39% of their mean size (0.33 eV without RPBE)", "signs": "agree"}, "reaction_energy_eV": {"rev-vdW-DF2": -0.4, "r²SCAN+rVV10": -0.44, "optB88-vdW": -0.39, "RPBE": -0.27, "range": "0.17 eV, 45% of their mean size (0.05 eV without RPBE)", "signs": "agree"}, "rates": {"about": "By transition-state theory, at kT/h over the highest in free energy of the top and the two sides, with no tunnelling, diffusion or count of equivalent paths. Where two fragments meet, a constant is per site, and is to be multiplied by both coverages. The adsorbate's atoms vibrate harmonically on a rigid slab, with imaginary modes and those under 50 cm⁻¹ raised to that, which understates the entropy of what is loosely bound.", "°C": [200, 300, 400], "forward": {"rev-vdW-DF2_zero_point_change_to_the_top_eV": -0.15, "rev-vdW-DF2_prefactor_over_the_top_at_300_°C_per_s": "7.9e+12", "log10_rate_constant_per_s": {"rev-vdW-DF2": [1.0, 3.1, 4.6], "r²SCAN+rVV10": [0.0, 2.3, 3.9], "optB88-vdW": [0.5, 2.7, 4.3], "RPBE": [1.2, 3.3, 4.8], "range": [1.2, 1.0, 0.9], "range_without_RPBE": [1.0, 0.8, 0.7]}}, "backward": {"rev-vdW-DF2_zero_point_change_to_the_top_eV": -0.04, "rev-vdW-DF2_prefactor_over_the_top_at_300_°C_per_s": "1.0e+13", "log10_rate_constant_per_s": {"rev-vdW-DF2": [-4.4, -1.3, 0.8], "r²SCAN+rVV10": [-5.9, -2.5, -0.2], "optB88-vdW": [-4.8, -1.7, 0.5], "RPBE": [-2.8, 0.0, 2.0], "range": [3.1, 2.5, 2.2], "range_without_RPBE": [1.5, 1.2, 1.0]}}, "from_the_gas": {"about": "Of an ideal gas that is trapped at every collision, and then either leaves or takes this step, on 15 sites a nm².", "collisions_per_site_and_s_at_10_Pa": [15000.0, 13000.0, 12000.0], "log10_chance_per_collision": {"rev-vdW-DF2": [0.0, 0.0, 0.0], "r²SCAN+rVV10": [0.0, 0.0, 0.0], "optB88-vdW": [0.0, 0.0, 0.0], "RPBE": [0.0, 0.0, 0.0], "range": [0.0, 0.0, 0.0], "range_without_RPBE": [0.0, 0.0, 0.0]}}}, "in_rev-vdW-DF2": {"apart": {"NHNH*": "N to 2 Ta (×2)", "H*": "H to 2 Ta", "NHN*": "N to 3 Ta; N to 2 Ta"}, "along_the_path": {"before": {"eV_against_the_top_on_the_structures_mesh": -1.28, "parting_N1–H2_Å": 1.02, "bonded": "N to 2 Ta (×2)"}, "top": {"eV_against_the_top_on_the_structures_mesh": 0.0, "parting_N1–H2_Å": 1.41, "bonded": "N to 2 Ta (×2); H to 1 N and 1 Ta"}, "after": {"eV_against_the_top_on_the_structures_mesh": -0.7, "parting_N1–H2_Å": 2.55, "bonded": "N to 2 Ta (×2); H to 1 N"}}, "at_the_top": {"bonds_to_the_slab_Å": {"N1–Ta(s)": [2.1, 2.17], "H2–N(s)": [1.34], "H2–Ta(s)": [2.07], "N3–Ta(s)": [2.22, 2.23]}, "own_bonds_Å": {"N1–N3": 1.45, "N3–H4": 1.03}, "bader_charge_e": -1.02, "bader_charges_e": {"N1": -0.92, "H2": 0.43, "N3": -0.9, "H4": 0.37}, "work_function_eV": {"clean": 4.28, "with_it": 4.14}, "d_band_centre_of_the_bonded_atoms_when_clean_eV": 0.94, "largest_move_of_a_slab_atom_Å": 0.16, "wavenumbers_cm-1": "1563i 256 311 438 476 551 721 905 1149 1242 1458 3342", "structure_Å": "N1 0.00 0.00 0.60; H2 0.59 -1.27 0.71; N3 -1.44 0.04 0.74; H4 -1.70 0.24 1.72; Ta(s) 0.65 -0.82 -1.30; Ta(s) -0.60 1.71 -0.47; N(s) 0.98 -2.41 0.14; Ta(s) -2.82 -0.80 -0.79"}}, "notes": ["No barrier was sought between the gas and its adsorbed state."], "run_times": ["a search for a fragment's poses with the learned potential PET-MAD (100 atoms): 305 s on 16 vCPUs (Intel Xeon).", "a search for a step's saddles with the learned potential PET-MAD (100 atoms): 919 s on 16 vCPUs (AMD EPYC).", "rev-vdW-DF2 search for a saddle and its ends in our DFT code, with the learned potential PET-MAD choosing the steps (100 atoms): 876 s on 16 vCPUs (AMD EPYC).", "rev-vdW-DF2 relaxation of a slab in our DFT code (96 atoms): 72 s on 16 vCPUs (AMD EPYC).", "rev-vdW-DF2 single point on a slab in our DFT code, with a search for lower electronic states, 3 runs (96 to 100 atoms): 51 to 1,028 s each on 16 vCPUs (AMD EPYC, Intel Xeon).", "r²SCAN+rVV10 single point on a slab in our DFT code, with a search for lower electronic states, 2 runs (96 to 100 atoms): 317 to 514 s each on 16 vCPUs (AMD EPYC, Intel Xeon).", "optB88-vdW single point on a slab in our DFT code, with a search for lower electronic states, 2 runs (96 to 100 atoms): 70 to 78 s each on 16 vCPUs (AMD EPYC).", "RPBE single point on a slab in our DFT code, with a search for lower electronic states, 2 runs (96 to 100 atoms): 69 to 153 s each on 16 vCPUs (AMD EPYC, Intel Xeon).", "searches for saddles and their ends with a learned potential, and not DFT (100 atoms): 15 s on one shared H100.", "rev-vdW-DF2 force constants of an adsorbate by finite differences in our DFT code (100 atoms): 677 s on 16 vCPUs (Intel Xeon)."]}